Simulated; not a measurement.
{"formula": "ThCu2Sn2", "space_group": "P4/nmm", "property": "Seebeck coefficient against doping and temperature", "of": {"carriers": "holes"}, "method": {"name": "Boltzmann equation at a constant relaxation time, on HSE06's bands with spin–orbit coupling, as our own script fitted them to its levels and r²SCAN's", "program": "The DFT code and BoltzTraP2 26.3.1", "known_error": "In our tests on five undoped semimetals at 300 K, it had the wrong sign in two, and missed the measured coefficients by 8 to 79 μV/K, while it gave another, Fe₂VAl, a false gap of about 1 eV. In later tests with the DFT code on ScAs and WSi₂, whose bands overlap by over 1 eV, it had the right signs, and missed their small coefficients by up to 7 μV/K. Our only test on a doped crystal whose bands overlap by over 0.1 eV in r²SCAN was Cu₃SbSe₄, which is really a semiconductor, and there it missed measured coefficients by up to 370 μV/K."}, "notes": ["BoltzTraP2 interpolated the bands from 678 k-points that symmetry leaves distinct, and misses further points near the edges by about 14 meV.", "Each mass is that of one parabolic band with as many holes and the same conductivity or Seebeck coefficient. Those are of the holes alone, and count the undoped crystal's own among them.", "The values without an axis are for grains of all orientations side by side.", "While one sign of carrier conducts, the coefficient depends on how the relaxation time changes with energy, and not on its length. The second set of values has scattering in proportion to the density of states, which in doped crystals missed measurements by more, nearly always falling short, and sometimes had the wrong sign. Among undoped semimetals it had the measured sign in CoSi, NbP, NbAs, TaAs and ScAs, but on r²SCAN's bands not in Fe₂VAl.", "Doping only moves the Fermi level in the static crystal's bands, which is crude at 10²¹ per cm³. Phonon drag and polarons are left out, and whether the crystal can be so doped or so heated isn't calculated.", "The remaining notes are on the crystal's structure and ground state.", "r²SCAN puts grey tin, the reference for Sn, about 0.1 eV per atom too far below white tin, the metal (against the real difference in Mehl et al., arXiv:2010.07168). So a metal's formation energy can be about 0.1 eV too high for each Sn atom, as our fit to measured intermetallics also finds, with a wide scatter. That changes its energy above the hull only where elemental Sn is a competing phase."], "caution": "Some of these results are doubtful; see the notes after them.", "values": {"seebeck_coefficient_microvolt_per_K": null}, "structure": {"origin_choice": 2, "cell": {"a": 4.439, "c": 10.545}, "sites": [["Th", "2c", 0.25, 0.25, 0.2394], ["Cu", "2a", 0.75, 0.25, 0], ["Cu", "2c", 0.25, 0.25, 0.6356], ["Sn", "2b", 0.75, 0.25, 0.5], ["Sn", "2c", 0.25, 0.25, 0.872]], "relaxed_in": "r²SCAN", "starting_structure": "a calculated one from the Materials Project"}, "ground_state": {"method": "r²SCAN", "program": "dft", "energy_above_hull_meV_per_atom": 12, "magnetic_order": "none"}, "notes_on_the_results": {"notes": ["The interpolation misses further points near the edges by about 14 meV, which is more than our check allows. So the figures are only a guide, and aren't counted as this crystal's values.", "The bands are r²SCAN's, corrected by a fit to HSE06's own levels at 60 k-points. Near the edges the fit misses a point that is left out of it by about 30 meV, on average.", "The bands have an overlap of 0.68 eV, against an overlap of 0.62 eV in r²SCAN with spin–orbit coupling. A narrow gap or an overlap can change much with the method, and these results with it. HSE06 was made self-consistent on a thin k-mesh, which can widen a narrow gap by about 0.05 eV. HSE06 places f bands only roughly, so these results would be unreliable if the narrow f bands of Th lay near a band edge, which this calculation doesn't tell.", "Within 0.3 eV of their top, the valence bands have maxima at Z (one valley). Near the conduction band's bottom the fit misses one of HSE06's own levels by 31 meV. Valleys with a barrier of under 15 meV between them count as one.", "If the real crystal has a gap, even HSE06 may leave it too narrow or closed, since the structure was relaxed without one, which can move the bonds that set it.", "The undoped crystal's own electrons and holes change the coefficient by 10 μV/K or more up to 10²¹ per cm³ at 300 K, up to 10²¹ at 600 K and up to 10²¹ at 900 K, and the second set's often at heavier doping and lower temperature too. Those values, of which some even have their sign reversed, hang on the overlap, and on giving electrons and holes the same relaxation time.", "The undoped values hang on the overlap, and the coefficient above all on the assumption that electrons and holes have the same relaxation time.", "The highest power factor is sought among the dopings of 10¹⁷ to 10²¹ per cm³ that give the coefficient the carriers' own sign, and leave the Fermi level within 0.5 eV of the overlap. At 300, 600 and 900 K it is still rising at one of those limits. At 300, 600 and 900 K its coefficient is under 100 μV/K in size, so the carriers' own conduction of heat would leave a poor thermoelectric.", "The remaining notes are on the crystal's structure and ground state.", "Learned potentials relaxed some other structures of this formula and put them higher, and DFT didn't calculate them, so one may still be lower."]}, "run_times": {"this_property": ["r²SCAN+SOC single point with band energies, 13 runs (10 atoms, 256 k-points): from 21 s (bands at 4 k-points) to 55 s (bands at 88 k-points) on 16 vCPUs (AMD EPYC), summing to 8.2 min.", "Gaussian-process model of a hybrid's correction to the bands, 5 runs: 2 to 3 s each on 4 vCPUs, summing to 12 s.", "HSE06+SOC single point with band energies, 4 runs (10 atoms, 16 k-points, light settings): from 84 s (bands at 12 k-points) to 2.3 min (bands at 18 k-points) on 16 vCPUs (AMD EPYC), summing to 6.6 min.", "BoltzTraP2, band interpolation and Boltzmann transport (10 atoms, 13 bands, 678 irreducible k-points): 14 s on 4 vCPUs (Intel Xeon).", "BoltzTraP2, band interpolation and search for valleys (10 atoms, 13 bands, 678 irreducible k-points): 14 s on 4 vCPUs (AMD EPYC).", "Together these used 4.0 vCPU-hours."]}}